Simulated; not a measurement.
{"formula": "HoMn2Si2", "space_group": "I4/mmm", "property": "altermagnetism and spin splitting", "method": {"name": "r²SCAN", "program": "our DFT code", "known_error": "Its classing of a given order agreed with a second analysis for all 137 antiferromagnets in our tests, so it is as sure as the calculated order and structure."}, "notes": ["The class leaves out the moments of the 4f electrons that are held in the core, and so holds only while those have no order of their own.", "The remaining notes are on the crystal's structure and ground state.", "Ho is calculated as trivalent, with its 4f electrons held in the core, so their moment and levels are left out. Its PAW file is pslibrary's, regenerated with an added f projector that was set by agreement with VASP.", "r²SCAN can give a metal moments that are too large, or that the real one lacks, and can choose the wrong order."], "values": {"is_altermagnet_without_4f_moments": false, "largest_spin_moment_within_a_sphere_without_4f_moments_μB": 2.35}, "structure": {"cell": {"a": 3.865, "c": 10.444}, "sites": [["Ho", "2a", 0, 0, 0], ["Mn", "4d", 0, 0.5, 0.25], ["Si", "4e", 0, 0, 0.3829]], "relaxed_in": "r²SCAN", "starting_structure": "a measured one from the Crystallography Open Database"}, "ground_state": {"method": "r²SCAN", "program": "our DFT code", "energy_above_hull_meV_per_atom": 0, "magnetic_order_without_4f_moments": "antiferromagnetic"}, "notes_on_the_results": {"notes": ["In the calculated order, spins are parallel out to 3.86 Å, and opposed in all of the Mn–Mn pairs at 5.22 Å and in none at 5.47 Å. The real crystal's pattern can be another.", "It isn't an altermagnet, since a translation takes one spin's atoms to the other's, which makes the two spins' bands the same at every k-point. None of the orders that were searched is one."]}}